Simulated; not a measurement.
{"formula": "Ba2MgPd3Sn4", "space_group": "P-4m2", "property": "electric field gradients and quadrupole couplings", "method": {"name": "r²SCAN", "program": "our DFT code", "known_error": "In our tests on 74 crystals, 83 quadrupole couplings of various elements lay typically 10% from the measured ones, and within 25% four times in five, though small ones can be far off."}, "notes": ["The gradients are for atoms at rest. Vzz is the tensor's principal value of largest size. A coupling is the size of eQVzz/h, for the isotope's tabulated quadrupole moment Q (Stone, IAEA, INDC(NDS)-0833, 2021). A site's number counts its element's sites in the structure's order.", "Spin–orbit coupling is left out, which can move the gradients at and beside Sn. In our tests it moved some heavy elements' by next to nothing, and Bi's in Bi₂Se₃ by over half."], "caution": "Some of these results are doubtful; see the notes after them.", "values": {"sites": {"Ba": {"Vzz_1e21_V_per_m2": 4.84, "asymmetry": 0.39, "isotope": "137Ba", "quadrupole_coupling_size_MHz": 27.6, "highest_NQR_line_MHz": 14.2}, "Mg": {"Vzz_1e21_V_per_m2": -0.28, "asymmetry": 0.0, "Vzz_axis": "along c", "isotope": "25Mg", "quadrupole_coupling_size_MHz": 1.35, "highest_NQR_line_MHz": 0.404}, "Pd1": {"Vzz_1e21_V_per_m2": 2.04, "asymmetry": 0.0, "isotope": "105Pd", "quadrupole_coupling_size_MHz": 32.6, "highest_NQR_line_MHz": 9.77}, "Pd2": {"Vzz_1e21_V_per_m2": -1.65, "asymmetry": 0.13, "isotope": "105Pd", "quadrupole_coupling_size_MHz": 26.4, "highest_NQR_line_MHz": 7.88}, "Sn1": {"Vzz_1e21_V_per_m2": -11.6, "asymmetry": 0.0}, "Sn2": {"Vzz_1e21_V_per_m2": -12.3, "asymmetry": 0.0}, "Sn3": {"Vzz_1e21_V_per_m2": -10.1, "asymmetry": 0.08}}}, "structure": {"cell": {"a": 4.74, "c": 11.294}, "sites": [["Ba", "2g", 0, 0.5, 0.252], ["Mg", "1a", 0, 0, 0], ["Pd", "1b", 0.5, 0.5, 0], ["Pd", "2g", 0, 0.5, 0.6207], ["Sn", "1c", 0.5, 0.5, 0.5], ["Sn", "1d", 0, 0, 0.5], ["Sn", "2g", 0, 0.5, 0.8637]], "relaxed_in": "r²SCAN", "starting_structure": "a calculated one from the Alexandria database"}, "ground_state": {"method": "r²SCAN", "program": "our DFT code", "energy_above_hull_meV_per_atom": 60, "magnetic_order": "none"}, "notes_on_the_results": {"notes": ["The gradient at Pd1 and Pd2 is what is left of large parts that cancel. In our repeats of gradients over 0.3 × 10²¹ V/m² that passed our other checks, our DFT code's and VASP's sizes differed by over a quarter at 3 of 36 sites of Pd and 12 of 55 of Pt.", "At Ba, Pd1, Pd2, Sn1, Sn2 and Sn3, a coarser mesh of k-points may change the gradient by up to a quarter, or by 0.04 × 10²¹ V/m² where it is small."]}, "run_times": {"this_property": ["Our DFT code, r²SCAN single point with electric field gradients, 2 runs (10 atoms): 17 s (726 k-points) and 31 s (1,440 k-points) on 16 vCPUs (AMD EPYC)."]}}